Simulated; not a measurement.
{"formula": "SrRhAl6", "space_group": "P4/mmm", "property": "optical response and colour of a metal", "method": {"name": "r²SCAN", "program": "dft", "known_error": "In our tests on 21 metals, its reflectance near 633 nm missed the measured one by 4 percentage points in the median, but by 19 to 28 in copper, TiN and AuAl₂, and in an earlier test by 38 in VN."}, "notes": ["The spectrum is that of independent particles, without local fields or spin–orbit coupling. The free electrons' damping isn't calculated, but taken as 0.1 eV. The transitions between bands are smeared by 0.1 eV, and their lifetimes, which would smooth peaks and dips, are left out.", "A reflectance is a flat surface's at normal incidence, and the colour is that of its mirror reflection in daylight. They and ε are means over polarisations. The film is free-standing and has that mean ε, and the sunlight is AM1.5G. The sphere is far smaller than the wavelength, and a value for a range is a mean over photon energy. The dip is the lowest clear local minimum from 390 to 750 nm, and its place is only rough.", "The lowest plasmon is taken as the first energy at which ε₁ rises through zero with an ε₂ under 2, or under 5 if that zero is sharp. The strongest peak of energy loss can lie far higher. Over 8 eV ε₁ often grazes zero, so the plasmon can be many eV wide, and another zero could have counted. Its energy hasn't been tested against measurement."], "values": {"unscreened_plasma_energy_of_free_electrons_eV": 5.15, "least_unscreened_plasma_energy_over_polarisations_eV": 3.95, "polarisation_of_plasmon_and_onset": "across c", "lowest_plasmon_eV": 14.52, "interband_onset_eV": null, "reflectance_percent": {"450 nm": 53, "550 nm": 50, "633 nm": 51, "650 nm": 54}, "permittivity_at_633_nm": {"ε1": -2.2, "ε2": 14}, "dip_in_reflectance": {"wavelength_nm": 610, "reflectance_percent": 49}, "interband_ε2": {"0.5 eV": 67, "0.75 eV": 43, "1 eV": 34, "1.25 eV": 19, "1.5 eV": 16, "2 eV": 14, "3 eV": 13, "5 eV": 5.9}, "plasmonic_quality_−ε1/ε2_at_633_nm": 0.16, "colour_CIELAB": {"L*": 76, "a*": 2, "b*": -2, "C*": 3}, "sunlight_absorbed_by_an_opaque_piece_percent": 38, "daylight_through_a_10_nm_film_percent": 29, "width_of_hyperbolic_range_eV": 0.0, "absorption_of_a_small_sphere_in_water_um2_per_um3": {"400 to 700 nm": 17, "700 to 1350 nm": 6.1}, "mean_interband_ε2_from_800_to_2500_nm": 33}, "structure": {"cell": {"a": 4.292, "c": 8.56}, "sites": [["Sr", "1a", 0, 0, 0], ["Rh", "1b", 0, 0, 0.5], ["Al", "2h", 0.5, 0.5, 0.1506], ["Al", "4i", 0, 0.5, 0.341]], "relaxed_in": "r²SCAN", "starting_structure": "a calculated one from the Alexandria database"}, "ground_state": {"method": "r²SCAN", "program": "dft", "energy_above_hull_meV_per_atom": 55, "magnetic_order": "none"}, "notes_on_the_results": {"notes": ["The free electrons' plasma energy is 5.15 eV (5.7 across c and 3.9 along c). The plasmon is given for light polarised across c, where the crystal conducts best. With the transitions between bands, the lowest plasmon lies at 14.52 eV, where that polarisation's ε₁ rises through zero and ε₂, with the free electrons' part, is 0.31.", "For light polarised across c, the ε₂ of the transitions between bands is already over 1 at 0.3 eV, the lowest energy that is looked at, so no onset is given. A clear window, in which it stays under 1 just above the plasmon, is looked for only where the plasmon lies under 5 eV.", "At 633 nm, depending on the polarisation, it reflects 53% across c and 48% along c, a contrast of 6 points by the unrounded values.", "Between 0.5 and 5 eV, a small sphere of it in water absorbs with its most prominent peak at 1.96 eV, where its cross-section for each volume is 17 μm² per μm³ and ε is −2.8 + 8.1i for the polarisation that absorbs most. By 5 eV that cross-section has risen further, to 89. The sphere's plasmon needs ε₁ near −3.5 and a small ε₂.", "From 2.03 eV to 3.24 eV, ε₁ is negative for one polarisation and positive for another. But to count as hyperbolic it has to be larger in size than ε₂ in both, and no such range is 0.05 eV wide. Within that stretch it comes nearest at 2.20 eV, where ε is −3.3 + 17i across c and 2.5 + 12i along c."]}, "run_times": {"this_property": ["r²SCAN single point with independent-particle optics (8 atoms, 384 k-points, 192-point k-mesh for the optics, 80 bands, k·p interpolation between the k-points): 47 s on 4 vCPUs (AMD EPYC)."]}}